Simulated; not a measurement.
{"formula": "GaCrV2O6", "space_group": "R3", "property": "band gap", "method": {"name": "HSE06, without phonons or spin–orbit coupling", "program": "dft", "known_error": "In our tests on 44 magnetic insulators of 3d metals, HSE06 missed the measured gap, mostly an edge of absorption, by 0.7 eV on average, and was usually too wide."}, "notes": ["The least direct gap is taken within one spin.", "HSE06's band edges were sought on its k-mesh, at points where the ground state's bands lie at or near their edges, and where its own levels pointed to a narrower gap. So a place that symmetry doesn't fix is usually taken from those bands, and is only rough.", "Excitations within a partly filled d shell can absorb light far below this gap.", "Coordinates of k are in the reciprocal axes of the conventional cell.", "The remaining notes are on the crystal's structure and ground state.", "r²SCAN+U can choose the wrong magnetic order, or give one to a crystal that really has none."], "caution": "The crystal's structure or ground state is in some doubt; see the notes after the results.", "values": {"band_gap_eV": 2.61, "gap_type": "indirect, but nearly direct", "valence_top_at": "near k = (0, 0.04, 0.46)", "conduction_bottom_at": "Γ", "least_direct_gap_eV": 2.63, "least_direct_gap_at": "Γ", "sizes_of_the_largest_moments_within_atomic_spheres_μB": {"Cr": 2.4, "V": 1.54}}, "structure": {"cell": {"a": 5.023, "c": 13.663}, "sites": [["Ga", "3a", 0, 0, 0], ["Cr", "3a", 0, 0, 0.4925], ["V", "3a", 0, 0, 0.2905], ["V", "3a", 0, 0, 0.7952], ["O", "9b", 0.0315, 0.3586, 0.061], ["O", "9b", 0.032, 0.6729, 0.5616]], "relaxed_in": "r²SCAN+U (U = 1 eV on Cr and 1 eV on V)", "starting_structure": "a calculated one from the Alexandria database"}, "ground_state": {"method": "r²SCAN+U", "program": "dft", "energy_above_hull_meV_per_atom": 32, "band_gap_eV": 1.09, "magnetic_order": "ferrimagnetic"}, "notes_on_the_results": {"notes": ["At their nearest, the two edges' k-points lie 0.22 Å⁻¹ apart.", "Both edges belong to the majority spin.", "The remaining notes are on the crystal's structure and ground state.", "In rougher runs, whose k-points may differ, another magnetic order lies only 2.0 meV per Cr or V atom above the one that is given, and has a gap in r²SCAN+U that is about 0.4 eV wider."]}, "run_times": {"this_property": ["HSE06 single point with band energies (10 atoms, 4×4×4 k-mesh, bands at 1 k-point, spin-polarised): 29 s on 16 vCPUs (AMD EPYC)."]}}